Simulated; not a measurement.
{"molecule": "TeF3", "what": "The cross section and rate for the ionisation of tellurium trifluoride by electrons, with its polarisability, in the gas", "formula": "F3Te", "about": "Each species is calculated as one molecule in vacuum, in its lowest form found. Molecules are chosen to fill series, and some have never been made.", "series": ["The ions of MF3, in the gas", "The ions of TeX3, in the gas", "The ions of TeFₙ, in the gas"], "method": {"structure": "The lowest form found of the neutral, a doublet, from starts that the learned potential OrbMol-v2 proposed. It was relaxed in ωB97X-D3(BJ), in PySCF.", "cross_section": "The binary-encounter-Bethe (BEB) model of Kim and Rudd (Phys. Rev. A 50, 3954), a formula with no fitted constant, on the binding and kinetic energies of Hartree–Fock orbitals from PySCF 2.15.1. Those are in def2-TZVP. The level with the largest share (92%) of the orbital that ωB97X-D3(BJ)'s ion lacks is moved to ωB97M-V's vertical ionisation energy, as is any that lies above that, and the others keep Hartree–Fock's energies, which are often too deep. The rates depend strongly on those levels, so they're rougher than the peak. It's the total over all the ions that a collision gives, but leaves out excitation followed by autoionisation. Orbitals of like energies are listed together. Atoms beyond Ne have that basis uncontracted, and SBKJC core potentials, after Huo and Kim (Chem. Phys. Lett. 319, 576). Ionisation from those cores is left out.", "on_G₀W₀'s_levels": "The same sum, on ωB97X-D3(BJ)'s orbitals in that basis, with their binding energies from PySCF's G₀W₀ (density-fitted, by analytic continuation), and with no level moved. Each estimates a band of the photoelectron spectrum, without spin–orbit coupling, though beyond about 20 eV a real band often breaks up into satellites. Levels that DFT puts deeper than 40 eV only keep DFT's energies, and are marked so. A level's make-up is Löwdin's, in the free atoms' orbitals. Each spin has levels of its own, which only roughly stand for the ion's multiplets.", "dipole_and_polarisability": "ωB97M-V without its VV10 term, in PySCF, with all electrons in x2c-TZVPPall and diffuse functions. The polarisability is the electronic part alone, from the dipole in small static fields."}, "checks_against_measurements": ["On 13 measured peak cross sections of main-group molecules (etchants, CO2 and halides of Si, Ga, Ge and Sn), BEB on Hartree–Fock's levels is off by a mean of 1.54 Å² (20.6%), and it misses the limits that were set beforehand (20% in values, 50% in their differences, and 85% of those with the right sign). Its mean signed error is -9.8%, and its largest is 3.71 Å². Its differences between related molecules are 38% off, and 10 of the 11 that are clearly not zero have the right sign. On those 13, BEB on G₀W₀'s levels is off by 22.7%, and misses the limits too. On 7 more (alcohols, oxides of nitrogen and C2H2), which are too few to judge, the two are off by 12.5% and 20.6%, or 16.1% and 19.5% with a rough value for SiMe4.", "The rates, and the cross sections away from the peak, aren't checked.", "On 240 measured photoelectron bands up to 20 eV, of 50 small closed-shell molecules with no metal (matched in order), G₀W₀ is off by a mean of 0.24 eV (1.6%) and at most 1.0 eV, which passes the limit of 3% that was set beforehand. On 58 measured first bands of closed shells, many with heavy atoms, G₀W₀ is off by a mean of 0.15 eV (1.3%) and at most 0.5 eV, which passes the limit of 3% that was set beforehand. Radicals' aren't checked.", "On 16 measured polarisabilities (of hydrides, halides, three metallocenes and OsO4), ωB97M-V is off by a mean of 0.31 Å³ (3.6%), which passes the limit of 6% that was set beforehand, as do its trends. It had no case like this one, so this counts as unchecked."], "vertical_ionisation_energy_eV": {"ωB97M-V": 10.66, "PBE0-D3(BJ)": 10.65, "r²SCAN-D4": 10.47, "B2GP-PLYP-D3(BJ)": 10.58, "CCSD(T)": 10.57}, "Hartree–Fock_orbitals_[binding_eV,kinetic_eV,electrons]": [[11.7, 30.5, 1, "moved to the ionisation energy"], [13.4, 56.9, 1], [14.3, 65.0, 1], [16.7, 83.7, 5], [17.0, 84.0, 1], [17.6, 81.2, 2], [18.4, 78.4, 3], [18.9, 68.7, 2], [19.5, 72.7, 2], [19.7, 71.9, 1], [23.7, 45.3, 1], [25.2, 39.1, 1], [42.1, 103.8, 4], [43.8, 99.7, 2], [715.2, 1013.4, 6]], "BEB_cross_section_Å²": {"12 eV": 0.0784, "15 eV": 0.3, "20 eV": 1.05, "30 eV": 3.05, "50 eV": 5.17, "70 eV": 6.03, "100 eV": 6.37, "200 eV": 5.7, "500 eV": 3.7, "1000 eV": 2.34}, "its_peak": {"eV": 105, "Å²": 6.37}, "BEB_rate_coefficient_for_Maxwellian_electrons_m³_per_s": {"kT = 2 eV": {"value": 5e-17, "with_the_methods'_highest_and_lowest_ionisation_energies": [5e-17, 5.5e-17]}, "kT = 3 eV": {"value": 5e-16, "with_the_methods'_highest_and_lowest_ionisation_energies": [5e-16, 5.3e-16]}, "kT = 5 eV": {"value": 4.3e-15, "with_the_methods'_highest_and_lowest_ionisation_energies": [4.3e-15, 4.4e-15]}, "kT = 10 eV": {"value": 2.9e-14, "with_the_methods'_highest_and_lowest_ionisation_energies": [2.9e-14, 3e-14]}}, "on_G₀W₀'s_levels": {"G₀W₀_levels_[binding_eV,kinetic_eV,electrons,make-up]": [[10.6, 37.4, 1, "72% Te 5p, 25% F 2p"], [12.6, 70.2, 1, "68% F 2p, 22% Te 5s"], [13.1, 73.8, 1, "74% F 2p"], [14.3, 89.8, 2, "99% F 2p"], [14.6, 82.0, 3, "97% F 2p"], [14.9, 83.6, 2, "98% F 2p"], [15.2, 81.6, 1, "94% F 2p"], [16.0, 79.9, 2, "98% F 2p"], [16.2, 71.3, 1, "86% F 2p"], [16.9, 67.6, 3, "77% F 2p"], [17.3, 70.5, 2, "82% F 2p"], [21.7, 41.7, 1, "55% Te 5s, 33% F 2p"], [22.6, 38.7, 1, "60% Te 5s, 27% F 2p"], [35.9, 104.4, 4, "92% F 2s"], [37.5, 97.7, 2, "85% F 2s"], [673.6, 1012.9, 6, "100% F 1s", "DFT's"]], "BEB_cross_section_Å²": {"12 eV": 0.0726, "15 eV": 0.362, "20 eV": 1.67, "30 eV": 4.02, "50 eV": 6.4, "70 eV": 7.3, "100 eV": 7.61, "200 eV": 6.7, "500 eV": 4.3, "1000 eV": 2.7}, "its_peak": {"eV": 100, "Å²": 7.61}, "BEB_rate_coefficient_for_Maxwellian_electrons_m³_per_s": {"kT = 2 eV": 6.4e-17, "kT = 3 eV": 7e-16, "kT = 5 eV": 5.9e-15, "kT = 10 eV": 3.9e-14}, "agreement": "Its first level, at 10.62 eV, is within 1% of ωB97M-V's vertical ionisation energy without its spin–orbit shift. Its peak is 19% above that on Hartree–Fock's levels, and its rate at kT = 3 eV is 39% above theirs."}, "in_ωB97M-V": {"dipole_moment_D": 2.37, "mean_polarisability_Å³": 5.75}, "atoms_in_ωB97X-D3(BJ)_Å": "Te 0.000 0.000 0.000; F 0.329 1.153 1.525; F -1.787 0.300 0.412; F -0.729 -1.164 -1.370", "run_times": ["ωB97X-D3(BJ) relaxations of a neutral species, with its vibrations, and its single points in four functionals and with spin–orbit coupling, and its ions at that structure, its Hartree–Fock orbitals and its dipole in small fields, in PySCF (4 atoms): 272 s on 4 vCPUs (AMD EPYC).", "ωB97X-D3(BJ) single points of a neutral and its cation, with the neutral's Hartree–Fock orbitals and G0W0 levels, in PySCF (4 atoms): 34 s on 4 vCPUs (AMD EPYC)."]}